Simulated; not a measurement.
{"formula": "Sr2PtZn2", "space_group": "C2/m", "property": "optical response and colour of a metal", "method": {"name": "r²SCAN", "program": "dft", "known_error": "In our tests on 21 metals, its reflectance near 633 nm missed the measured one by 4 percentage points in the median, but by 19 to 28 in copper, TiN and AuAl₂, and in an earlier test by 38 in VN."}, "notes": ["The spectrum is that of independent particles, without local fields or spin–orbit coupling. The free electrons' damping isn't calculated, but taken as 0.1 eV. The transitions between bands are smeared by 0.1 eV, and their lifetimes, which would smooth peaks and dips, are left out.", "A reflectance is a flat surface's at normal incidence, and the colour is that of its mirror reflection in daylight. They and ε are means over polarisations. The film is free-standing and has that mean ε, and the sunlight is AM1.5G. The sphere is far smaller than the wavelength, and a value for a range is a mean over photon energy. The dip is the lowest clear local minimum from 390 to 750 nm, and its place is only rough.", "The lowest plasmon is taken as the first energy at which ε₁ rises through zero with an ε₂ under 2, or under 5 if that zero is sharp. The strongest peak of energy loss can lie far higher. Over 8 eV ε₁ often grazes zero, so the plasmon can be many eV wide, and another zero could have counted. Its energy hasn't been tested against measurement."], "structure": {"cell": {"a": 11.396, "b": 4.412, "c": 11.361, "beta": 115.13}, "sites": [["Sr", "4i", -0.0002, 0, 0.1609], ["Sr", "4i", 0.1972, 0, 0.6228], ["Pt", "4i", 0.2939, 0, 0.1688], ["Zn", "4i", 0.3125, 0, 0.945], ["Zn", "4i", 0.4965, 0, 0.6152]], "relaxed_in": "r²SCAN", "starting_structure": "a calculated one from the Alexandria database"}, "values": {"unscreened_plasma_energy_of_free_electrons_eV": 3.29, "least_unscreened_plasma_energy_over_polarisations_eV": 2.77, "polarisation_of_plasmon_and_onset": "in the direction in which the crystal conducts best", "lowest_plasmon_eV": 10.96, "interband_onset_eV": null, "reflectance_percent": {"450 nm": 52, "550 nm": 49, "633 nm": 51, "650 nm": 53}, "permittivity_at_633_nm": {"ε1": -3.3, "ε2": 11}, "dip_in_reflectance": {"wavelength_nm": 530, "reflectance_percent": 48}, "interband_ε2": {"0.5 eV": 65, "0.75 eV": 42, "1 eV": 30, "1.25 eV": 21, "1.5 eV": 16, "2 eV": 11, "3 eV": 7.3, "5 eV": 3.6}, "plasmonic_quality_−ε1/ε2_at_633_nm": 0.3, "colour_CIELAB": {"L*": 76, "a*": 2, "b*": -2, "C*": 3}, "sunlight_absorbed_by_an_opaque_piece_percent": 40, "daylight_through_a_10_nm_film_percent": 37, "width_of_hyperbolic_range_eV": 0.0, "absorption_of_a_small_sphere_in_water_um2_per_um3": {"400 to 700 nm": 27, "700 to 1350 nm": 7.3}, "mean_interband_ε2_from_800_to_2500_nm": 32}, "ground_state": {"method": "r²SCAN", "program": "dft", "energy_above_hull_meV_per_atom": 11, "magnetic_order": "none"}, "notes_on_the_results": {"notes": ["The free electrons' plasma energy is 3.29 eV (3.9 along b, 3.1 perpendicular to the ab plane and 2.8 along a). The plasmon is given for light polarised in the direction in which the crystal conducts best. That polarisation's ε₁ first rises through zero at 6.54 eV, but with an ε₂ of 2.2 that is too damped to count as a plasmon. With such a loss a zero counts only if its width is under a fifth of its energy, and this one's width is 3.33 eV. The lowest zero that is sharp, or has little loss, is the plasmon at 10.96 eV.", "For light polarised in the direction in which the crystal conducts best, the ε₂ of the transitions between bands is already over 1 at 0.3 eV, the lowest energy that is looked at, so no onset is given. A clear window, in which it stays under 1 just above the plasmon, is looked for only where the plasmon lies under 5 eV.", "At 633 nm, depending on the polarisation, the reflectance runs from 48 to 53%, a contrast of 5 points.", "The absorption of a small sphere of it in water has no strong, clear peak between 0.5 and 5 eV, but rises to 99 μm² per μm³ by 5 eV. The sphere's plasmon needs ε₁ near −3.5 and a small ε₂.", "From 6.17 eV to 6.77 eV, ε₁ is negative for one polarisation and positive for another, and that is the widest of several such stretches. But to count as hyperbolic it has to be larger in size than ε₂ in both, and no such range is 0.05 eV wide. Within that stretch it comes nearest at 6.66 eV, where ε is −0.17 + 1.9i along c and 0.19 + 2.1i along b."]}, "run_times": {"this_property": ["r²SCAN single point with independent-particle optics (10 atoms, 240 k-points, 120-point k-mesh for the optics, 165 bands, k·p interpolation between the k-points): 43 s on 16 vCPUs (AMD EPYC)."]}}